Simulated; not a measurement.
{"property": "local vibrational modes of a defect", "host": "germanium", "formula": "Ge", "defect": "Si on a site of Ge paired with an interstitial F", "symbol": "Si_Ge–F_i", "charge": "-1", "space_group_of_the_host": "Fd-3m", "series": ["Local modes of an interstitial F paired with another defect, in germanium", "Local modes of Si_Ge–F_i in germanium, by charge", "Local modes of Si_Ge–F_i(-1) across hosts"], "method": "Every value is calculated by DFT, and not measured, in the plane-wave PAW program VASP 6.6.1, and is in the meta-GGA r²SCAN unless it's under another method's name. The cell has 64 sites, on the measured lattice (at 298 K, doi:10.1107/S0021889875010965), with a shifted 2×2×2 k-mesh, a cutoff of 500 eV and the PAW files F_GW_new, Ge_d and Si. Its charge has a uniform background, and its forces no correction for that. Each run began with a rough one in PBEsol, from neutral atoms, whose mismatch in charge can set off a BRMIX warning there. The form and spin that it starts from were the lowest at this charge in HSE06, in a search of many sites, shapes and spins in our DFT code, on an earlier build, in which this charge is stable for some Fermi levels. That leaves out states whose carrier spreads into the host's bands. Such a search misses a lower form in about 4% of cases. r²SCAN relaxed that start, and moved each light atom (F#2 and Si#1) by ±0.02 Å along three axes. The other force constants began as the perfect supercell's in r²SCAN, with guessed springs for new bonds. Those that a local mode needs were then calculated, by further moves along it, until at least 95% of it lay along calculated moves. That analysis is by our own code. To compare methods, the GGAs PBEsol and RPBE were each set to relax the defect in that cell, and to move it there along the highest of those modes, up to three (only the highest of a degenerate set), allowing for a small change in their shape. All keep that one lattice. Each method's own would change its values. There is no dispersion term, spin–orbit coupling, temperature or zero-point expansion of the lattice.", "lab_check": "For modes of heavier atoms, r²SCAN passed a check against 45 measured lines in semiconductors, with none in an oxide. It found no mode for one. Its harmonic values of the rest were 2.0% off on average and 9% at worst, and its changes between defects in one host were 8% off, with the right sign in 269 of the 270 that were over 3%. HSE06 was about 2% off, and PBEsol and RPBE 3 to 4% too low. Over both H and heavier atoms, 45 isotope shifts were 4.6% off. Most of the measured lines were read in abstracts, reviews and tables, and no mode in a gap of the host's bands was among them.", "known_error": "No larger cell was tried in this host. In silicon, a cell of this size with this k-mesh mostly gave wavenumbers up to 3% lower than one of 216 sites, and another structure for H beside Pt or Ag. Harder PAW files at 950 eV changed 115 defects' modes by 0.5% on average and 7% at most. Moving every atom changed three defects' by at most 0.2%. A mode near a band's edge can count as local in one cell and not in another, and one can be missed if it's weakly localised, above all in a gap, or if it lies mostly on a displaced neighbour. Under 1,000 cm⁻¹ HSE06's values, which come from its forces, are now and then rough. ", "definitions": "A local mode here lies outside the perfect crystal's phonon bands (over 1% above their top, or in a gap and 2.5% clear of them), and has at least 30% of its kinetic energy on the light atoms and their neighbours. The defect's other atoms may have modes of their own, which are given apart, and only where they were calculated and lie over 2% above the bands. The point group is that of the atoms within about 3 Å of the defect, to 0.05 Å. Modes that it makes degenerate are given as one, at their mean, since the cell's shape and its k-points can split them, and can lower the point group too. Wavenumbers are harmonic unless they're called anharmonic, and are for each element's commonest isotope. Whether a mode shows in infrared absorption or Raman scattering isn't calculated. A light atom's force constants and own wavenumbers are with every other atom held, along its three principal axes, and aren't lines of a spectrum. Its quartiles are those of the wavenumbers among which its kinetic energy along that axis is shared once all atoms move. Inside the host's bands these are rough, since they rest mostly on the perfect crystal's force constants, and are no sharp lines. A small v is a vacancy.", "notes": ["A light atom's bond is 0.9% off that of the search, whose cell had 216 sites, so this cell may be too small for it.", "In a cell of 64 sites with one k-point the highest compared wavenumber moved by +9%, so the methods aren't compared there, and HSE06 wasn't run.", "Its values may then still depend on the cell's size and the k-points."], "structure_in_r²SCAN": {"shape": "One Si lies 0.36 Å from a 4-fold site of Ge, with 1 F at 1.78 Å and 4 Ge at 2.41 to 2.54 Å. One F lies between the sites, with 1 Si at 1.78 Å and 9 Ge at 2.61 to 3.00 Å. Those two atoms are 1.78 Å apart.", "point_group": "C3v", "atoms_Å": {"Si#1": "0.000 0.000 0.000", "F#2": "-1.029 -1.029 1.027", "Ge#3": "-1.209 -1.209 -1.702", "Ge#4": "-1.208 1.702 1.209", "Ge#5": "1.702 -1.208 1.209", "Ge#6": "1.465 1.465 -1.465", "Ge#7": "-2.635 -2.635 -0.260", "Ge#8": "-2.635 0.261 2.636", "Ge#9": "0.261 -2.635 2.636", "Ge#10": "-4.018 -1.196 1.196", "Ge#11": "-1.195 -4.019 1.196", "Ge#12": "-1.195 -1.195 4.019"}, "largest_force_left_eV/Å": 0.006}, "electrons_in_r²SCAN": {"net_spin_μB": 0, "least_gap_within_one_spin_at_the_k_point_eV": 0.88, "energies_of_other_net_spins_above_it_unrelaxed_eV": {"2 μB": 0.88}}, "top_of_the_host's_phonon_bands_in_r²SCAN": "297 cm⁻¹, from the force constants of a perfect cell of 216 sites.", "local_modes": [{"r²SCAN_wavenumber_cm⁻¹": 454, "degeneracy": 1, "lies": "53% above the host's phonon bands", "motion": "It mainly stretches Si#1–F#2.", "shares_of_its_kinetic_energy": {"F#2": 0.58, "Si#1": 0.38}, "moves_for_a_longest_of_1": {"Si#1": "0.39 0.39 -0.38", "F#2": "-0.58 -0.58 0.58", "Ge#3": "0.00 0.00 -0.06", "Ge#4": "0.00 0.05 0.00", "Ge#5": "0.05 0.00 0.00", "Ge#6": "-0.03 -0.03 0.03"}, "changes_of_bonds_with_those_moves": {"Si#1–F#2": 1.67, "F#2–Ge#7": -0.4, "F#2–Ge#9": -0.39, "F#2–Ge#8": -0.4, "F#2–Ge#3": 0.55, "F#2–Ge#5": 0.55, "F#2–Ge#4": 0.55, "F#2–Ge#10": -0.64, "F#2–Ge#11": -0.64, "F#2–Ge#12": -0.64, "Si#1–Ge#3": 0.16, "Si#1–Ge#5": 0.15, "Si#1–Ge#4": 0.15, "Si#1–Ge#6": -0.72}, "direction_of_F#2's_move": "0° from a ⟨111⟩ direction", "isotopes_in_r²SCAN": [{"change": "³⁰Si in place of ²⁸Si at Si#1", "wavenumber_cm⁻¹": 448, "shift_cm⁻¹": -5.7}], "by_method_cm⁻¹": {"r²SCAN": 454, "PBEsol": 430, "RPBE": 412}, "methods'_range_as_%_of_their_mean": 9.6}, {"r²SCAN_wavenumber_cm⁻¹": 406, "degeneracy": 2, "split_in_this_cell_into_cm⁻¹": [406, 406], "lies": "37% above the host's phonon bands", "shares_of_its_kinetic_energy": {"Si#1": 0.82, "Ge#5": 0.06, "Ge#3": 0.05, "Ge#4": 0.05}, "isotopes_in_r²SCAN": [{"change": "³⁰Si in place of ²⁸Si at Si#1", "wavenumber_cm⁻¹": 395, "shift_cm⁻¹": -11.2}], "by_method_cm⁻¹": {"r²SCAN": 406, "PBEsol": 397, "RPBE": 405}, "methods'_range_as_%_of_their_mean": 2.3}], "light_atoms_in_r²SCAN": [{"atom": "F#2", "neighbours_Å": {"Si#1": 1.781, "Ge#7": 2.611, "Ge#9": 2.614, "Ge#8": 2.614, "Ge#3": 2.741, "Ge#5": 2.743, "Ge#4": 2.744, "Ge#10": 2.999, "Ge#11": 2.999, "Ge#12": 3.002}, "principal_axes": [{"axis": "-0.58 -0.58 0.58", "force_constant_eV/Å²": 10.1, "own_wavenumber_cm⁻¹": 379, "quartiles_cm⁻¹": [260, 450, 450]}, {"axis": "0.29 0.51 0.81", "force_constant_eV/Å²": 4.48, "own_wavenumber_cm⁻¹": 253, "quartiles_cm⁻¹": [230, 250, 280]}, {"axis": "-0.76 0.63 -0.13", "force_constant_eV/Å²": 4.44, "own_wavenumber_cm⁻¹": 252, "quartiles_cm⁻¹": [230, 250, 280]}]}, {"atom": "Si#1", "neighbours_Å": {"F#2": 1.781, "Ge#3": 2.412, "Ge#5": 2.413, "Ge#4": 2.413, "Ge#6": 2.537}, "principal_axes": [{"axis": "0.72 -0.02 0.70", "force_constant_eV/Å²": 14.3, "own_wavenumber_cm⁻¹": 373, "quartiles_cm⁻¹": [410, 410, 410]}, {"axis": "0.39 -0.82 -0.42", "force_constant_eV/Å²": 14.3, "own_wavenumber_cm⁻¹": 373, "quartiles_cm⁻¹": [410, 410, 410]}, {"axis": "-0.58 -0.58 0.58", "force_constant_eV/Å²": 11.3, "own_wavenumber_cm⁻¹": 331, "quartiles_cm⁻¹": [240, 270, 450]}]}], "bonds_by_method_Å": {"Si#1–F#2": {"r²SCAN": 1.781, "PBEsol": 1.808, "RPBE": 1.828}}, "host_crystal": {"primitive_cell_Å": ["0.0000 2.8289 -2.8289", "-2.8285 -2.8288 0.0000", "0.0000 2.8289 2.8289"], "supercell_matrices": {"64 sites": [[2, 4, 2], [2, 0, 2], [2, 0, -2]]}}, "run_times": ["r²SCAN relaxation, force constants and local modes, in VASP, in the small cell, on a 2×2×2 k-mesh (65 atoms): 11,564 s on 32 vCPUs (AMD EPYC).", "r²SCAN relaxation and displacements, in VASP, in the small cell (65 atoms): 2,161 s on 16 vCPUs (AMD EPYC).", "PBEsol relaxation and displacements, in VASP, in the small cell, on a 2×2×2 k-mesh (65 atoms): 1,328 s on 32 vCPUs (AMD EPYC).", "RPBE relaxation and displacements, in VASP, in the small cell, on a 2×2×2 k-mesh (65 atoms): 1,247 s on 32 vCPUs (AMD EPYC).", "r²SCAN single point at another spin, in VASP, in the small cell, on a 2×2×2 k-mesh (65 atoms): 486 s on 32 vCPUs (AMD EPYC)."]}